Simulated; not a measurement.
{"material": "Fm-3m Co₂FeAl(111) on Fm-3m Pb(111)", "family": "joints between two conductors", "design": {"substrate": "Pb", "film": "Co2FeAl", "fit": 1}, "method": "One abrupt interface between two stoichiometric slabs in vacuum, at 0 K, with the film strained to the substrate. Indices are on the axes of each space group's standard setting. Each crystal was relaxed beforehand in r²SCAN+rVV10 in VASP. The learned potential PET-MAD ranked its faces and endings, and with D3 chose the arrangement, and but for magnetic metals and some other magnets set the film's thinning and inner displacements and each slab's far face, which DFT holds as they are. r²SCAN+rVV10 in our DFT code (PAW, 480 eV, dipole correction) relaxed up to 6 Å on each side of the interface, and the same atoms of each slab alone, for up to three pairs of endings. The values are those of the pair with the highest work of separation less the cost of its two cuts, which is the potential's less what the bare slabs gain in DFT.", "check_against_measurements": {"summary": "The works were compared with published values for 30 pairs. The 6 pairs of solid elements, whose values rest on estimated surface energies, were 0.27 J/m² off (root mean square), but the 24 of a metal on a carbide, nitride or boride, mostly measured as liquid drops and then raised by 28% (the median by which the solid metals' calculated surface energies exceed their liquids' measured surface tensions), were 1.3 J/m² too high on average, and their differences hardly beat predicting none (1.15 against 1.26 J/m²). The work functions of 41 faces, nearly all of elements, were 0.31 eV off, and 0.11 eV too low on average. Works between other compounds, and the distance, are unchecked. About a fifth of the library was added after this comparison: most of its magnets, ordered alloys and semimetals, every crystal of over 24 atoms, and those with Pr, Nd or a noble gas.", "properties": {"work of separation": {"bar": "missed, with an error in a change of 1.18 J/m², against a bar of 0.45 and 1.44 for predicting no change", "least_change_taken_as_resolved": "1.45 J/m²"}, "contact potential": {"bar": "missed, with an error in a change of 0.41 eV, against a bar of 0.30 and 0.82 for predicting no change", "least_change_taken_as_resolved": "0.45 eV"}}}, "warnings": ["Nothing tests how far the two crystals would react in time, or whether this interface could be grown. Other faces, endings or oxygen contents can give very different values."], "caution": "Some of these results are doubtful; see the notes after them.", "substrate": {"formula": "Pb", "space_group": "Fm-3m", "lattice_lengths_A": [4.963, 4.963, 4.963], "face": "(111)", "cells_in_the_ending": 1, "outer_planes_before_relaxing": "Pb, Pb at 2.9 Å", "bare_work_function_eV": 3.67}, "film": {"formula": "Co2FeAl", "space_group": "Fm-3m", "lattice_lengths_A": [5.644, 5.644, 5.644], "face": "(111)", "cells_in_the_ending": 1, "outer_planes_before_relaxing": "Co, Fe at 0.8 Å, Co at 1.6 Å, Al at 2.4 Å", "on_the_relaxed_bare_face": "each element's outermost atom lies at a depth of 0.0 Å for Co, 0.8 Å for Fe and 2.4 Å for Al", "note": "The lattice lengths are the unstrained crystal's, and the bare levels the strained film's.", "bare_work_function_eV": 4.09}, "fit": "3 cells of Co₂FeAl(111) on 4 of Pb(111), with [11-2] along [10-1], in 42.7 Å² and 68 atoms; the film is strained by +1.5% and +1.5% in the plane and −1.7% along its normal", "values": {"work_of_separation_J_per_m2": 2.45, "shortest_distance_across_A": 2.6, "contact_potential_eV": 0.42}, "standard_errors": {}, "definitions": {"work_of_separation_J_per_m2": "The energy to part the interface into two relaxed slabs, with the film still strained.", "shortest_distance_across_A": "The shortest distance between an atom of the substrate and one of the film.", "contact_potential_eV": "The film's work function less the substrate's, on the bare faces that join."}, "search": ["the learned potential PET-MAD, with D3's dispersion, relaxed 30 placings of 3 pairs of endings, and has a work of separation of 2.73 J/m² for this one", "Co₂FeAl ends, before relaxing and in one cell of its face, in Co, Fe at 0.8 Å, Co at 1.6 Å, Al at 2.4 Å", "the potential has no spin, and was given Ni in place of Co and Cr in place of Fe", "in the search, ferromagnetic Co₂FeAl kept its bulk's structure throughout"], "other_endings": ["in the same DFT with Co₂FeAl ending in Fe, Co at 0.8 Å, Al at 1.6 Å, Co at 2.4 Å, which ranks 0.61 J/m² behind: contact potential +0.63 eV and work of separation 2.02 J/m², with a bare work function of 4.30 eV for Co₂FeAl and Co–Pb nearest across (its joined cell's furthest atom, of Pb, moved 0.81 Å)", "in the same DFT with Co₂FeAl ending in Al, Co at 0.8 Å, Fe at 1.6 Å, Co at 2.4 Å, which ranks 0.75 J/m² behind: contact potential +0.88 eV and work of separation 1.76 J/m², with a bare work function of 4.55 eV for Co₂FeAl and Co–Pb nearest across (its joined cell's furthest atom, of Pb, moved 0.84 Å)"], "bonding": "shortest distance across 2.60 Å (Co–Pb, the film's atom first); contacts within 1.17 times their covalent radii and 0.7 Å of both atoms' shortest: Co–Pb 30.5 per nm² at 2.60–2.86 Å, Fe–Pb 21.1 per nm² at 2.95–3.23 Å", "structure": {"cell_A": [[7.018, 0.0, 0.0], [-3.509, 6.078, 0.0], [0.0, 0.0, 40.32]], "symbols": "Pb Pb Pb Pb Pb Pb Pb Pb Pb Pb Pb Pb Pb Pb Pb Pb Pb Pb Pb Pb Al Co Fe Co Al Co Fe Co Al Co Fe Co Al Co Fe Co Al Co Fe Co Al Co Fe Co Al Co Fe Co Al Co Fe Co Al Co Fe Co Al Co Fe Co Al Co Fe Co Al Co Fe Co", "substrate_atoms": 20, "positions_from_the_learned_potential_A": [[0.01, 2.03, 7.23], [0.0, 0.0, 9.99], [1.75, 1.01, 12.91], [-0.07, 1.92, 15.64], [2.98, 5.26, 19.76], [-1.74, 5.07, 7.23], [-1.75, 3.04, 9.99], [0.0, 4.05, 12.91], [-1.76, 5.07, 15.87], [-0.83, 3.06, 19.77], [3.52, 2.03, 7.23], [3.51, 0.0, 9.99], [5.26, 1.01, 12.91], [3.61, 2.03, 15.65], [2.97, 0.85, 19.77], [1.77, 5.07, 7.23], [1.76, 3.04, 9.99], [3.51, 4.05, 12.91], [1.69, 5.17, 15.64], [1.71, 3.04, 18.07], [5.21, 1.03, 33.09], [2.87, 5.08, 32.28], [0.53, 1.03, 31.48], [5.21, 1.03, 30.68], [2.87, 5.08, 29.88], [0.53, 1.03, 29.08], [5.21, 1.03, 28.28], [2.87, 5.08, 27.48], [0.53, 1.03, 26.68], [5.21, 1.03, 25.88], [2.87, 5.08, 25.08], [0.53, 1.03, 24.28], [5.21, 1.03, 23.48], [2.87, 5.08, 22.67], [0.53, 1.03, 21.87], [5.21, 1.03, 21.07], [1.7, 3.05, 33.09], [2.87, 1.03, 32.28], [4.04, 3.05, 31.48], [1.7, 3.05, 30.68], [2.87, 1.03, 29.88], [4.04, 3.05, 29.08], [1.7, 3.05, 28.28], [2.87, 1.03, 27.48], [4.04, 3.05, 26.68], [1.7, 3.05, 25.88], [2.87, 1.03, 25.08], [4.04, 3.05, 24.28], [1.7, 3.05, 23.48], [2.87, 1.03, 22.67], [4.04, 3.05, 21.87], [1.7, 3.05, 21.07], [-1.81, 5.08, 33.09], [-0.64, 3.05, 32.28], [0.53, 5.08, 31.48], [-1.81, 5.08, 30.68], [-0.64, 3.05, 29.88], [0.53, 5.08, 29.08], [-1.81, 5.08, 28.28], [-0.64, 3.05, 27.48], [0.53, 5.08, 26.68], [-1.81, 5.08, 25.88], [-0.64, 3.05, 25.08], [0.53, 5.08, 24.28], [-1.81, 5.08, 23.48], [-0.64, 3.05, 22.67], [0.53, 5.08, 21.87], [-1.81, 5.08, 21.07]], "relaxed_positions_A": [[0.01, 2.03, 7.23], [0.0, 0.0, 9.99], [1.75, 1.01, 12.91], [-0.09, 1.93, 15.69], [3.02, 5.28, 19.71], [-1.74, 5.07, 7.23], [-1.75, 3.04, 9.99], [0.0, 4.05, 12.91], [-1.74, 5.05, 15.77], [-0.86, 3.03, 19.7], [3.52, 2.03, 7.23], [3.51, 0.0, 9.99], [5.26, 1.01, 12.91], [3.66, 2.0, 15.69], [3.03, 0.79, 19.71], [1.77, 5.07, 7.23], [1.76, 3.04, 9.99], [3.51, 4.05, 12.91], [1.7, 5.2, 15.7], [1.74, 3.03, 18.05], [5.24, 1.01, 33.03], [2.9, 5.06, 32.23], [0.56, 1.01, 31.43], [5.24, 1.01, 30.63], [2.9, 5.06, 29.82], [0.56, 1.01, 29.02], [5.24, 1.01, 28.22], [2.9, 5.06, 27.42], [0.56, 1.01, 26.62], [5.24, 1.01, 25.8], [2.9, 5.06, 24.98], [0.56, 1.01, 24.17], [5.24, 1.01, 23.4], [2.9, 5.06, 22.52], [0.57, 1.03, 21.78], [5.24, 1.01, 21.06], [1.73, 3.04, 33.03], [2.9, 1.01, 32.23], [4.07, 3.04, 31.43], [1.73, 3.04, 30.63], [2.9, 1.01, 29.82], [4.07, 3.04, 29.02], [1.73, 3.04, 28.22], [2.9, 1.01, 27.42], [4.07, 3.04, 26.62], [1.73, 3.04, 25.78], [2.9, 1.01, 24.98], [4.06, 3.03, 24.17], [1.73, 3.03, 23.34], [2.9, 1.0, 22.52], [4.04, 3.03, 21.77], [1.73, 3.03, 20.9], [-1.78, 5.06, 33.03], [-0.61, 3.04, 32.23], [0.56, 5.06, 31.43], [-1.78, 5.06, 30.63], [-0.61, 3.04, 29.82], [0.56, 5.06, 29.02], [-1.78, 5.06, 28.22], [-0.61, 3.04, 27.42], [0.56, 5.06, 26.62], [-1.78, 5.06, 25.8], [-0.62, 3.04, 24.98], [0.56, 5.05, 24.17], [-1.78, 5.06, 23.4], [-0.62, 3.03, 22.52], [0.57, 5.04, 21.77], [-1.78, 5.06, 21.05]], "largest_force_eV_per_A": 0.028}, "notes_on_the_results": {"warnings": ["The joined cell has rearranged, moving an atom of Pb in Pb by 1.4 Å, and another search could end elsewhere."]}, "run_times": ["structure search with the learned potential PET-MAD and D3 (68 atoms): 103 s on 16 vCPUs (Intel Xeon).", "r²SCAN+rVV10 relaxation of a slab in our DFT code, 8 runs (20 to 68 atoms): 61 to 3,647 s each on 16 vCPUs (AMD EPYC, Intel Xeon).", "r²SCAN+rVV10 single point of a slab in our DFT code, 7 runs (20 to 68 atoms): 78 to 710 s each on 16 vCPUs (AMD EPYC, Intel Xeon)."]}